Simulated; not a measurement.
{"formula": "Cu4InAl", "space_group": "F-43m", "property": "orbital make-up of the electronic states", "method": {"name": "r²SCAN, with Löwdin's projections of the states", "program": "our DFT code", "known_error": "In our tests on 61 crystals, our DFT code and VASP agreed within 0.05 eV on a centre and 1 point on a share nine times in ten, but another choice of orbitals often changes a share by 10 to 60% of itself, and typically moves a centre by 0.1 eV, or by 0.3 for an early metal's d and 0.7 for a metal's p."}, "notes": ["Our DFT code projects the states on free atoms' orbitals, made orthogonal by Löwdin's method, and our own script averages over energy, so counts and shares are approximate.", "A shell's centre is the mean energy of the middle 80% of its filled states, over all its element's atoms, and its marks are the means around their 10% and 90% points. Its count includes its share of the bonds, so a formally empty shell has one too.", "Energies are from the Fermi level, and states are counted down to −12 eV, or −17 for In 5s, In 5p and Al 3p. A shell may have gaps between its marks, so its centre is a mean and needn't be a level. Weight in a distant band can pull a mark far out, and the centre too.", "Densities of states are of both spins, and are converged to about 5%, except beside narrow peaks and in dips. Those at the Fermi level are averaged over about 0.1 eV, so beside a steep edge they take in its tail.", "The rest of the states lies in shells that aren't named, such as most elements' outer s, or in no orbital, as between the atoms. Most metals' empty p shells aren't projected on, so their neighbours' counts and shares take in part of that weight.", "These states are calculated without spin–orbit coupling, which would split In 5p."], "structure": {"cell": {"a": 6.898}, "sites": [["Cu", "16e", 0.6245, 0.6245, 0.6245], ["In", "4a", 0, 0, 0], ["Al", "4c", 0.25, 0.25, 0.25]], "relaxed_in": "r²SCAN", "starting_structure": "a calculated one from the Alexandria database"}, "values": {"filled_shells": {"Cu 3d": {"electrons_per_atom": 9.7, "centre_eV": -3.14, "lower_mark_eV": -4.5, "upper_mark_eV": -1.9}, "In 5s": {"electrons_per_atom": 1.1, "centre_eV": -6.18, "lower_mark_eV": -9.5, "upper_mark_eV": -1.3}, "In 5p": {"electrons_per_atom": 2.6, "centre_eV": -3.98, "lower_mark_eV": -7.7, "upper_mark_eV": -0.5}, "Al 3p": {"electrons_per_atom": 2.4, "centre_eV": -3.97, "lower_mark_eV": -8.1, "upper_mark_eV": -0.5}}, "states_at_the_fermi_level_per_eV_per_atom": 0.22, "mean_states_per_eV_per_atom_in_ranges_from_the_fermi_level": {"−1.5 to 0 eV": 0.43, "−0.3 to 0 eV": 0.31, "0 to 0.3 eV": 0.16, "0 to 1.5 eV": 0.19}, "shares_at_the_fermi_level_percent": {"Cu 3d": 26, "In 5p": 22, "Al 3p": 21, "In 5s": 3, "the rest": 27}, "states_at_the_fermi_level_per_eV_per_atom_of_its_element": {"Cu 3d": 0.086, "In 5s": 0.044, "In 5p": 0.3, "Al 3p": 0.28}}, "ground_state": {"method": "r²SCAN", "program": "our DFT code", "energy_above_hull_meV_per_atom": 81, "magnetic_order": "none"}, "notes_on_the_results": {"notes": ["Within 1.5 eV of the Fermi level the density of states, per eV and atom and averaged over about 0.1 eV, is highest (0.73) at the lower end of that range. Within 1.5 eV of the Fermi level it is lowest (0.13) at +0.60 eV."]}, "run_times": {"this_property": ["Our DFT code, r²SCAN single point with density of states (6 atoms, 9×9×9 k-mesh, 17×17×17 k-mesh for the density of states): 55 s on 4 vCPUs (Intel Xeon)."]}}